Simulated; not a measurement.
{"formula": "Rb4IrO4", "space_group": "I4/m", "property": "refractive index and optical absorption", "method": {"name": "r²SCAN by independent particles, moved to HSE06's gap, without excitons, local fields, phonons or spin–orbit coupling", "program": "dft", "known_error": "We have no test on magnets, and in our tests on 54 other crystals with direct gaps over 1.2 eV, it missed the refractive index measured below the gap by 3% on average."}, "notes": ["Spin–orbit coupling, which is left out, may change the gap and this spectrum.", "The onsets share the error of HSE06's gap. In our one test on a magnet of a 4d or 5d metal HSE06's gap was about 2 eV wider than the measured one, and in 44 magnetic insulators of 3d metals it missed by 0.7 eV on average.", "The remaining notes are on the crystal's structure and ground state.", "With spin–orbit coupling a gap in r²SCAN is usually too narrow, so it needn't be nearer the real one than the gap without.", "The magnetic orders were compared without spin–orbit coupling, which is strong on Ir, and can change which is lowest.", "r²SCAN can choose the wrong magnetic order, or give one to a crystal that really has none."], "caution": "Some of these results are doubtful; see the notes after them.", "values": {"refractive_index_at_long_wavelengths": 1.89, "electronic_permittivity": 3.56, "refractive_index_at_589_nm": 1.97, "refractive_index_at_589_nm_by_polarisation": {"across c": 2.06, "along c": 1.78}, "birefringence_at_long_wavelengths": 0.234, "birefringence_at_589_nm": 0.277, "abbe_number": null, "onset_of_direct_absorption_at_1_per_μm_eV": 2.46, "onset_above_band_gap_eV": 0.04, "onset_of_direct_absorption_at_10_per_μm_eV": 3.09, "direct_absorption_at_589_nm_per_μm": 0, "efficiency_of_an_ideal_solar_cell_0.5_μm_thick_by_direct_absorption_percent": 3.1}, "structure": {"cell": {"a": 8.177, "c": 5.628}, "sites": [["Rb", "8h", 0.2064, 0.4075, 0], ["Ir", "2a", 0, 0, 0], ["O", "8h", 0.0715, 0.7762, 0]], "relaxed_in": "r²SCAN", "starting_structure": "a calculated one from the Alexandria database"}, "ground_state": {"method": "r²SCAN", "program": "dft", "energy_above_hull_meV_per_atom": 7, "magnetic_order": "antiferromagnetic"}, "notes_on_the_results": {"notes": ["Every transition is moved up by 1.34 eV, which makes the least direct gap 2.45 eV, as in HSE06. The band gap in HSE06 is 2.42 eV, and without phonons nothing is absorbed between the two.", "The transition across r²SCAN's least direct gap is forbidden or nearly so: its Kane energy 2|p|²/m is under 0.01 eV. The first transition at that point whose mean Kane energy is 1 eV or more lies 2.80 eV higher.", "Some polarisation reaches 1 per μm at 2.45 eV, and each has done so by 3.05 eV. But they don't all reach it at once until 4.56 eV. By axis, it is first reached at 2.46 eV across c and 3.05 eV along c.", "Up to 9 eV, the mean ε₂, smoothed by 0.1 eV, has 6 peaks, of which the lowest in energy and the most prominent are 0.72 at 3.1 eV, 6.6 at 4.1 eV, 5.2 at 4.7 eV and 4.2 at 5.1 eV.", "The mean index rises by 0.0438 from 656 to 486 nm, for an Abbe number of 22.1, which doesn't count, since the crystal absorbs at or near those wavelengths.", "Sunlight (AM1.5G) offers 7.3 mA/cm² above the band gap of 2.42 eV, of which a film 500 nm thick on a mirror, with no reflection at its front, absorbs 1.6. With only the radiative loss of a perfect absorber with that gap, a film's efficiency would be 3.1%. That is as uncertain as the absorption near the edge.", "The shift exceeds the gap that it corrects, so the strength of the absorption near the edge is uncertain. Where that absorption is strong, the index is uncertain too, even at long wavelengths. In a magnet one shift for all transitions is crude, and those within an ion's own shell, which colour many such crystals, are missing. If p, d or f levels of Ir form a band edge, spin–orbit coupling mixes them, which can brighten a weak or forbidden transition, though not one that parity forbids, and can shrink the spread between polarisations.", "The order of its spins splits polarisations that the given structure makes alike, so the spread of the onsets is unsure, and the birefringence may owe something to that order.", "The remaining notes are on the crystal's structure and ground state.", "The crystal lies 7 meV per atom above another structure of this formula, one built by analogy with a form of Cs₄IrO₄, in space group C2/m.", "Without a U, the gap in r²SCAN of a compound with moments on an open d shell can be several times too narrow."]}, "run_times": {"this_property": ["HSE06 single point with band energies (18 atoms, 24 k-points, bands at 5 k-points, spin-polarised): 78 s on 16 vCPUs (Intel Xeon).", "r²SCAN single point with independent-particle optics (18 atoms, 128 k-points, 32-point k-mesh for the optics, 159 bands, k·p interpolation between the k-points, spin-polarised): 89 s on 16 vCPUs (Intel Xeon).", "r²SCAN single point with independent-particle optics (18 atoms, 128 k-points, 1 k-point for the optics, 36 empty bands, spin-polarised): 71 s on 16 vCPUs (Intel Xeon).", "Together these used 63 vCPU-minutes."]}}